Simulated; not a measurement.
{"formula": "Ti2NbZn", "space_group": "P4/mmm", "property": "Bader charges", "method": {"name": "r²SCAN, with Bader's analysis of the density", "program": "our DFT code", "known_error": "In our tests on over 100 crystals, our DFT code's and VASP's mean charges of an element differed by 0.01 e in the median, and by about 0.3 e at most, in perchlorates, where our DFT code's match a calculation with all the electrons."}, "notes": ["A Bader charge is not an oxidation state: in a salt it's usually smaller, and in an alloy it also counts how the atoms share the space.", "Our own script averages the atoms' charges, and gives any maximum of the density on a bond between two like atoms of a non-metal or metalloid to those atoms.", "Electrons between the atoms, as in an electride, count as an atom's unless the density has a maximum there.", "The remaining notes are on the crystal's structure and ground state.", "r²SCAN can give a metal moments that are too large, or that the real one lacks, and can choose the wrong order."], "structure": {"cell": {"a": 3.305, "c": 6.146}, "sites": [["Ti", "2g", 0, 0, 0.2509], ["Nb", "1c", 0.5, 0.5, 0], ["Zn", "1d", 0.5, 0.5, 0.5]], "relaxed_in": "r²SCAN", "starting_structure": "a calculated one from the Alexandria database"}, "values": {"mean_charges_e": {"Ti": 0.86, "Nb": -0.72, "Zn": -1.0}, "mean_basin_volumes_Å3": {"Ti": 12.8, "Nb": 21.9, "Zn": 19.6}}, "ground_state": {"method": "r²SCAN", "program": "our DFT code", "energy_above_hull_meV_per_atom": 25, "magnetic_order": "antiferromagnetic"}, "run_times": {"this_property": ["Our DFT code, r²SCAN single point with Bader charges (8 atoms, 800 k-points, spin-polarised): 47 s on 4 vCPUs (AMD EPYC)."]}}